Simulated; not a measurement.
{"formula": "Ag2Br6Cl", "space_group": "C2/c", "property": "relaxed structure and formation energy", "method": {"name": "r²SCAN+rVV10", "program": "dft", "known_error": "On layered crystals in our tests, it missed measured formation enthalpies by 0.08 eV per atom and volumes by 1.9% on average. Its competing phases and elements may have used any of our builds. Put on one zero, their energies agreed within 0.13 meV per atom in nine of ten, but about one magnetic run in fifty ended in another state."}, "notes": ["The hull is built from a list of measured and predicted phases of these elements, in the same method. Most of those were relaxed by a learned potential and then loosely by DFT, which in a few left the potential's cell as it was.", "In our tests the cohesive energies of 22 transition metals missed by 0.4 eV per atom on average, and a compound carries its elements' errors in proportion.", "The states at the Fermi level are averaged over about 0.1 eV.", "A label such as Br1 counts that element's sites, in the structure's order.", "The formation energy is relative to fcc Ag, solid Br₂ and Cl₂ molecules."], "caution": "Some of these results are doubtful; see the notes after them.", "structure": {"cell": {"a": 11.524, "b": 3.834, "c": 23.905, "beta": 97.54}, "sites": [["Ag", "8f", 0.1223, 0.1081, 0.2122], ["Br", "8f", 0.0238, 0.3512, 0.094], ["Br", "8f", 0.1409, 0.1588, 0.4671], ["Br", "8f", 0.245, 0.3936, 0.6712], ["Cl", "4e", 0, 0.616, 0.25]], "relaxed_in": "r²SCAN+rVV10", "before_relaxation": {"source": "a calculated one from the Alexandria database", "space_group": "C2/c", "cell": {"a": 13.608, "b": 4.352, "c": 22.849, "beta": 106.93}, "sites": [["Ag", "8f", 0.1275, 0.1869, 0.2169], ["Br", "8f", 0.0122, 0.3686, 0.1018], ["Br", "8f", 0.1545, 0.1875, 0.4644], ["Br", "8f", 0.225, 0.3952, 0.6744], ["Cl", "4e", 0, 0.8872, 0.25]]}}, "values": {"formation_energy_eV_per_atom": -0.205, "energy_above_hull_meV_per_atom": 53, "cohesive_energy_eV_per_atom": 2.04, "band_gap_eV": 0.0, "states_at_fermi_level_per_eV_per_atom": 0.48, "unenhanced_sommerfeld_coefficient_mJ_per_K2_per_mol_of_atoms": 1.13, "density_g_per_cm3": 4.64, "volume_Å3_per_atom": 29.08, "magnetic_order": "none", "dimensions_of_bonding": 2, "is_polar": false, "nearest_neighbours_Å": {"Br–Br": 2.36, "Ag–Cl": 2.59, "Ag–Br": 2.64}, "neighbours": {"Ag": "2 Cl at 2.59 and 2.63 Å and 4 Br (2 at 2.64 to 2.65 and 2 at 3.00 to 3.05 Å) [AgCl₂Br₄ octahedron, uneven bonds, angles 66 to 113°]", "Br1": "2 Br at 2.36 and 3.10 Å and 1 Ag at 3.05 Å", "Br2": "2 Br at 2.36 and 2.87 Å (147° apart)", "Br3": "3 Ag (1 at 2.64, 1 at 2.65 and 1 at 3.00 Å, the nearest two 93° apart) and 1 Br at 3.10 Å", "Cl": "4 Ag (2 at 2.59 and 2 at 2.63 Å)"}, "shortest_distances_of_other_pairs_Å": {"Ag–Ag": 3.54}, "lowest_mixture_of_other_formulas": [{"formula": "Br2", "share_of_atoms": 0.481}, {"formula": "Ag3Br2Cl2", "space_group": "P-1", "share_of_atoms": 0.389, "formation_energy_eV_per_atom": -0.531, "structure_is_from": "OQMD"}, {"formula": "Ag3Br4", "space_group": "C2/m", "share_of_atoms": 0.13, "formation_energy_eV_per_atom": -0.397, "structure_is_by_analogy": true}], "energy_above_that_mixture_meV_per_atom": 53}, "notes_on_the_results": {"notes": ["DFT reaches this structure both by itself and after a learned potential has taken the relaxation's first steps. No distortion of lower symmetry was looked for, except any that an order of spins or orbitals brings, so the crystal may be unstable against one.", "The crystal's relaxation moved far from the starting structure.", "Through its 4 Br and 2 Cl, Ag shares edges with 5 Ag, and corners with 2 Ag (Ag–Cl–Ag 179°).", "The strongest bonds, judged by their lengths, form layers, and the shortest contact between those is Br–Br at 2.87 Å.", "No lower state came from starting with parallel or opposed spins. The relaxation ended with a net 0.35 μB in its cell of 18 atoms, which counts as only a trace, so the final run had no spin.", "By the formula's charges, there are holes on its Ag or its anions, which r²SCAN+rVV10 may spread too far. So the real crystal may have moments or a gap, as most other salts with such holes do in our calculations."]}, "run_times": {"relaxation_and_ground_state": ["The learned potential PET-MAD, first guess at the structure, which DFT may not use (18 atoms): 11 s on 4 vCPUs (Intel Xeon).", "r²SCAN+rVV10 single point, 2 runs (spin-polarised): 6 s (18 atoms, 20 k-points) and 13 s (36 atoms, 24 k-points, light settings) on 16 vCPUs (AMD EPYC 9R45).", "r²SCAN+rVV10 single point, 17 runs: from 10 s (18 atoms, 40 k-points, light settings) to 2.4 min (18 atoms, 40 k-points, spin-polarised, light settings) on 4 vCPUs, summing to 16 min.", "r²SCAN+rVV10 relaxation, 3 runs (18 atoms, spin-polarised): from 7 s (24 k-points, 13 steps) to 12 s (80 k-points, 18 steps) on one H100 GPU, summing to 31 s.", "r²SCAN+rVV10 relaxation, 3 runs (18 atoms): from 22 s (80 k-points, spin-polarised, 2 steps) to 49 s (225 k-points, 7 steps) on 16 vCPUs, summing to 99 s.", "r²SCAN+rVV10 relaxation (18 atoms, 40 k-points, 9 steps): 35 s on 4 vCPUs (Intel Xeon 6975P-C).", "r²SCAN+rVV10 single point with band energies (18 atoms, 96 k-points, bands at 125 k-points): 94 s on 4 vCPUs (Intel Xeon Platinum 8488C).", "Together these used 1.8 vCPU-hours and 31 s of an H100."]}}